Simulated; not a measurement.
{"formula": "Sc3NiIr2Sn3", "space_group": "P-62m", "property": "Bader charges", "method": {"name": "r²SCAN, with Bader's analysis of the density", "program": "our DFT code", "known_error": "In our tests on over 100 crystals, our DFT code's and VASP's mean charges of an element differed by 0.01 e in the median, and by about 0.3 e at most, in perchlorates, where our DFT code's match a calculation with all the electrons."}, "notes": ["A Bader charge is not an oxidation state: in a salt it's usually smaller, and in an alloy it also counts how the atoms share the space.", "Our own script averages the atoms' charges, and gives any maximum of the density on a bond between two like atoms of a non-metal or metalloid to those atoms.", "Electrons between the atoms, as in an electride, count as an atom's unless the density has a maximum there.", "The values leave out spin–orbit coupling."], "structure": {"cell": {"a": 7.507, "c": 3.34}, "sites": [["Sc", "3f", 0.3962, 0, 0], ["Ni", "1a", 0, 0, 0], ["Ir", "2d", "1/3", "2/3", 0.5], ["Sn", "3g", 0.733, 0, 0.5]], "relaxed_in": "r²SCAN", "starting_structure": "a calculated one from the Open Quantum Materials Database"}, "values": {"mean_charges_e": {"Sc": 1.59, "Ni": -0.81, "Ir": -1.83, "Sn": -0.11}, "mean_basin_volumes_Å3": {"Sc": 10.6, "Ni": 15.6, "Ir": 25.7, "Sn": 21.4}}, "ground_state": {"method": "r²SCAN", "program": "our DFT code", "energy_above_hull_meV_per_atom": 0, "magnetic_order": "none"}, "run_times": {"this_property": ["Our DFT code, r²SCAN single point with Bader charges (9 atoms, 735 k-points): 34 s on 4 vCPUs (AMD EPYC)."]}}